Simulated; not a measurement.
{"formula": "ScZrIn2", "space_group": "P4/mmm", "property": "a calculation that gave no result", "of": {"calculation": "magnetocrystalline anisotropy", "settings": {"functional": "r2SCAN", "self-consistent": false}}, "method": {"name": "magnetocrystalline anisotropy, for the crystal as relaxed in r²SCAN", "program": "dft"}, "notes": ["The remaining notes are on the crystal's structure and ground state.", "r²SCAN can give a metal moments that are too large, or that the real one lacks, and can choose the wrong order."], "caution": "The crystal's structure or ground state is in some doubt; see the notes after the results.", "structure": {"cell": {"a": 3.16, "c": 8.842}, "sites": [["Sc", "1a", 0, 0, 0], ["Zr", "1b", 0, 0, 0.5], ["In", "2h", 0.5, 0.5, 0.2495]], "relaxed_in": "r²SCAN", "starting_structure": "a calculated one from the Alexandria database"}, "ground_state": {"method": "r²SCAN", "program": "dft", "energy_above_hull_meV_per_atom": 2, "magnetic_order": "ferromagnetic", "kind_of_order_is_decided_in_this_method": false}, "notes_on_the_results": {"notes": ["The anisotropy is not settled, since the spins' response to spin–orbit coupling could not be solved.", "The remaining notes are on the crystal's structure and ground state.", "The magnetic order is undecided, since the lowest states are too close to rank with confidence."]}, "run_times": {"this_calculation": ["r²SCAN single point with force-theorem magnetic anisotropy, stopped by an error (4 atoms, 432 k-points, spin-polarised): 11 s on 16 vCPUs (AMD EPYC)."]}}